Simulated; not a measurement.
{"material": "amorphous Si₆₃Ge₂₇Na₁₀ oxide", "nominal_atomic_percent": {"Ge": 9.47, "Na": 3.51, "O": 64.91, "Si": 22.11}, "how_its_cells_were_made": "The learned potential PET-MAD-S 1.6 cooled 6 melts of about 100 atoms (starting temperature 3800 to 4300 K) at 83 to 94 K/ps, with its pressure corrected to DFT's, to 45% of their starting temperature, and then to 300 K in a few ps. VASP, in r²SCAN+rVV10 without spin, then relaxed each glass's atoms and volume at 0 K. Springs kept the hot anions from pairing. So fast a quench leaves more disorder than a real glass has, and the composition may really crystallise or unmix.", "cell": "Number 5 of 6. One cell's values scatter about the glass's.", "atoms_in_the_cell": {"Ge": 9, "Na": 4, "O": 64, "Si": 22}, "structure": {"method": "A learned potential's quench, last relaxed in r²SCAN+rVV10 by our DFT code.", "cubic_cell_side_angstrom": 11.532, "positions_angstrom": {"Ge": [[5.45, 7.68, 5.22], [2.21, 2.03, 9.01], [10.78, 9.29, 3.63], [4.4, 5.2, 1.41], [6.46, 9.72, 10.06], [7.43, 10.36, 5.66], [7.27, 1.26, 7.42], [10.69, 4.39, 1.81], [10.46, 10.54, 6.41]], "Na": [[0.74, 8.25, 7.31], [4.3, 10.61, 7.64], [2.36, 7.31, 2.86], [3.53, 5.81, 6.98]], "O": [[8.17, 9.9, 9.88], [8.07, 4.21, 4.49], [2.49, 2.24, 1.16], [6.4, 11.46, 6.63], [9.22, 8.4, 3.89], [1.02, 10.69, 9.96], [11.34, 4.26, 3.45], [2.84, 5.42, 1.94], [5.95, 8.9, 11.47], [2.19, 0.48, 5.08], [5.62, 11.24, 9.95], [7.6, 8.87, 6.62], [10.31, 9.87, 1.9], [3.42, 0.89, 9.53], [5.26, 6.77, 1.33], [2.18, 1.87, 7.28], [3.25, 6.08, 10.08], [4.41, 0.64, 0.57], [8.5, 0.6, 8.41], [2.7, 0.01, 2.52], [1.31, 9.32, 0.67], [10.73, 8.1, 11.47], [4.96, 9.38, 5.49], [7.85, 2.25, 6.13], [5.85, 8.9, 8.62], [0.57, 1.83, 2.88], [9.01, 3.9, 1.97], [7.47, 4.62, 9.47], [2.67, 3.57, 9.6], [5.77, 7.01, 6.82], [1.85, 8.26, 9.77], [3.41, 10.11, 10.8], [2.64, 9.29, 6.79], [5.66, 3.23, 4.88], [2.63, 9.54, 4.09], [9.0, 11.15, 5.66], [10.08, 10.02, 8.06], [0.24, 8.09, 2.69], [6.73, 7.34, 4.14], [10.64, 5.93, 1.1], [10.14, 0.04, 10.27], [0.09, 0.27, 6.74], [6.33, 2.36, 8.43], [0.6, 1.7, 9.58], [1.65, 6.34, 7.97], [0.44, 0.73, 0.48], [7.77, 7.07, 8.6], [7.12, 9.94, 3.99], [0.04, 3.32, 0.76], [3.71, 7.34, 5.0], [4.65, 4.31, 11.39], [7.3, 6.66, 11.18], [4.53, 1.85, 2.9], [7.16, 2.29, 2.97], [4.91, 4.56, 8.75], [5.52, 4.3, 2.45], [11.04, 9.17, 5.51], [9.61, 6.04, 10.15], [0.32, 10.78, 3.73], [9.73, 2.24, 3.9], [0.65, 6.07, 10.48], [7.48, 8.2, 1.85], [6.77, 4.49, 6.91], [0.45, 2.49, 5.39]], "Si": [[9.22, 10.89, 9.15], [8.51, 3.15, 3.31], [7.7, 8.49, 3.42], [8.03, 6.09, 9.87], [11.38, 8.85, 1.24], [0.88, 2.05, 1.31], [6.79, 7.95, 7.68], [6.4, 4.0, 8.42], [5.67, 2.93, 3.25], [3.87, 4.6, 10.02], [1.9, 11.0, 3.82], [1.82, 6.64, 9.49], [6.5, 7.58, 0.72], [1.89, 9.55, 10.71], [11.29, 2.71, 3.96], [1.22, 1.25, 6.12], [0.15, 0.42, 10.46], [7.08, 3.59, 5.61], [10.8, 6.51, 11.14], [3.32, 8.97, 5.43], [4.18, 11.53, 10.65], [3.54, 1.19, 1.82]]}}, "density": {"method": "The volume that VASP's r²SCAN+rVV10 gave after the learned potential's quench.", "known_error": "It was 4% from the measured density (root mean square) in 45 oxide glasses and dense films.", "g_per_cm3": 2.58}, "thermal_conductivity": {"method": "Calculated by the harmonic theory of Allen and Feldman, in r²SCAN+rVV10 without spin, by our plane-wave PAW DFT code. That relaxed the cell's atoms again at its volume, to 0.003 eV/Å, and found its force constants by perturbation theory, at 500 eV and Γ. They were interpolated to 4×4×4 wavevectors, with the long-ranged forces of the Born charges. A mode's diffusivity sums its couplings to the others by the heat flux, and we gave that sum's delta function a Gaussian's standard deviation of 1.4 meV, which is four spacings of the lower half of the modes. The modes have Bose–Einstein statistics, and the structure is frozen at every temperature. Anharmonicity, the long free paths of sound waves, any electrons' heat and a film's interfaces are left out.", "known_error": "It usually reads low, and it failed its check on films. For about 55 bulk oxide glasses at room temperature, it gave a median 0.8 of the measured value, and 0.65 to 1.1 for eight in ten. About a quarter of those were measured as diffusivities, which we multiplied by our own heat capacities. For 19 oxide and nitride films the median was 0.8 too, but that range was 0.5 to 1.6, and it predicted the changes between one laboratory's films no better than assuming none. In–Zn and In–Ga–Zn oxides read 0.45 to 0.75, and no oxide of Hf or Zr could be checked. Other temperatures are nearly unchecked, and the cold values can be much lower still, as Si₃N₄'s was at 100 K.", "at_300_k_w_per_m_k": 0.694, "along_x_y_and_z_at_300_k_w_per_m_k": [0.693, 0.597, 0.791], "by_temperature_w_per_m_k": {"100 K": 0.402, "150 K": 0.523, "200 K": 0.6, "250 K": 0.654, "300 K": 0.694, "400 K": 0.75, "500 K": 0.785, "600 K": 0.809}}, "dielectric_response": {"method": "Perturbation theory in r²SCAN+rVV10 by our DFT code, on a shifted 2×2×2 mesh, with the ions' part from the harmonic modes at Γ. One soft mode can dominate that part in a cell.", "known_error": "These weren't themselves checked against measurements. In 356 oxide cells both constants were a median 2% above those of a method in VASP, whose static constant erred by about 25% against measured oxides. That one was 1.6 to 1.8 times too high for five of nine films with much La or Zr, and only 0.4 to 0.6 of the four highest measured constants, those of Nb₂O₅, SrTa₂O₆, LaLuO₃ and a bismuth borate.", "electronic_dielectric_constant": 2.23, "static_dielectric_constant": 4.72, "mean_born_charges_e": {"Ge": 3.1, "Na": 1.08, "O": -1.59, "Si": 3.16}}, "run_times": ["r²SCAN+rVV10 relaxation, perturbation theory with a field and Allen–Feldman sums in our DFT code (99 atoms): 469 s on 16 vCPUs (AMD EPYC)."]}